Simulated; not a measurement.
{"formula": "NiPdF5", "space_group": "P-1", "property": "orbital make-up of the electronic states", "method": {"name": "r²SCAN+U (U = 2.4 eV on Ni), with Löwdin's projections of the states", "program": "our DFT code", "known_error": "In our tests on eleven compounds of Cr to Ni, VASP's U, which acts on other orbitals than our DFT code's, gave the d states 1 to 9 points more of the valence edge, in one made the lowest empty state another band's, and moved the d states' centre up by up to 0.4 eV and the anion's p down by up to 0.6 in the five where those were compared, while another choice of orbitals often changes a share by 10 to 60% of itself."}, "notes": ["Our DFT code projects the states on free atoms' orbitals, made orthogonal by Löwdin's method, and our own script averages over energy, so counts and shares are approximate.", "A shell's centre is the mean energy of the middle 80% of its filled states, over all its element's atoms, and its marks are the means around their 10% and 90% points. Its count includes its share of the bonds, so a formally empty shell has one too.", "What a shell has below the lowest energy that is counted, as in the 2s bands of N, O and F, is left out, so its count can be short.", "Energies are from the valence-band top, and states are counted down to −12 eV. A shell may have gaps between its marks, so its centre is a mean and needn't be a level. Weight in a distant band can pull a mark far out, and the centre too.", "The U lowers the filled states of the shell that it acts on and raises the empty ones, so these figures depend on its size.", "The shares of the highest filled and the lowest empty state are means over any states that are degenerate with them. Those within 0.3 eV can differ, since a flatter band nearby can outweigh that state.", "The rest of the states lies in shells that aren't named, such as most elements' outer s, or in no orbital, as between the atoms. Most metals' empty p shells aren't projected on, so their neighbours' counts and shares take in part of that weight.", "The remaining notes are on the crystal's structure and ground state.", "r²SCAN+U can choose the wrong magnetic order, or give one to a crystal that really has none."], "caution": "The crystal's structure or ground state is in some doubt; see the notes after the results.", "structure": {"cell": {"a": 5.023, "b": 5.324, "c": 7.666, "alpha": 71.38, "beta": 74.77, "gamma": 80.6}, "sites": [["Ni", "2i", 0.0342, 0.389, 0.2162], ["Pd", "1a", 0, 0, 0], ["Pd", "1h", 0.5, 0.5, 0.5], ["F", "2i", 0.2019, 0.6561, 0.9607], ["F", "2i", 0.2047, 0.2811, 0.7443], ["F", "2i", 0.2153, 0.7848, 0.5456], ["F", "2i", 0.2329, 0.0699, 0.1415], ["F", "2i", 0.3293, 0.4365, 0.319]], "relaxed_in": "r²SCAN+U (U = 2.4 eV on Ni)", "starting_structure": "a calculated one from the Alexandria database"}, "values": {"filled_shells": {"Ni 3d": {"electrons_per_atom": 8.1, "centre_eV": -2.7, "lower_mark_eV": -5.7, "upper_mark_eV": -1.2}, "Pd 4d": {"electrons_per_atom": 7.9, "centre_eV": -2.83, "lower_mark_eV": -6.3, "upper_mark_eV": -0.6}, "F 2p": {"electrons_per_atom": 5.6, "centre_eV": -3.95, "lower_mark_eV": -6.1, "upper_mark_eV": -1.5}}, "shares_within_0.3_eV_of_the_valence_band_top_percent": {"Pd 4d": 55, "F 2p": 38, "Ni 3d": 2, "the rest": 5}, "shares_within_0.3_eV_of_the_conduction_band_bottom_percent": {"Pd 4d": 58, "F 2p": 37, "Ni 3d": 1, "the rest": 5}, "shares_of_the_highest_filled_state_percent": {"Pd 4d": 53, "F 2p": 40, "Ni 3d": 2, "the rest": 5}, "shares_of_the_lowest_empty_state_percent": {"Pd 4d": 58, "F 2p": 37, "the rest": 5}, "other_spins_edge_below_the_valence_band_top_eV": 0.13, "other_spins_edge_above_the_conduction_band_bottom_eV": 0.16, "top_and_bottom_have_opposite_spins": true}, "ground_state": {"method": "r²SCAN+U", "program": "our DFT code", "energy_above_hull_meV_per_atom": 83, "magnetic_order": "ferrimagnetic"}, "notes_on_the_results": {"notes": ["The remaining notes are on the crystal's structure and ground state.", "The crystal's relaxation moved far from the starting structure.", "The crystal's relaxation began in space group C2/c with 14 atoms in the primitive cell, and didn't keep that symmetry.", "The crystal has moments on Pd, which has no U, and in our tests on such compounds the gap in r²SCAN+U was typically a third of HSE06's."]}, "run_times": {"this_property": ["Our DFT code, r²SCAN+U single point with density of states (14 atoms, 100 k-points, 1,056-point k-mesh for the density of states, spin-polarised): 87 s on 16 vCPUs (AMD EPYC)."]}}